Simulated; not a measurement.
{"formula": "Ca3MgSi2O8", "space_group": "P2_1/c", "property": "surface energy and band edges", "of": {"face": "(0 0 1)", "termination": "O (out of CaO2), with CaO (out of CaO2) at 0.19 Å, Si at 1.51 Å, SiO2 at 1.69 Å, Ca at 2.09 Å, CaO3 at 2.35 Å, O at 2.57 Å, Mg at 3.33 Å, Mg at 3.45 Å, O at 4.21 Å, CaO3 at 4.43 Å, Ca at 4.69 Å, SiO2 at 5.09 Å, Si at 5.27 Å, CaO2 at 6.60 Å, CaO2 at 6.80 Å and Si at 8.13 Å beneath it as cut"}, "method": {"name": "r²SCAN on a slab, with HSE06 for the band edges that are marked so", "program": "dft", "known_error": "In our tests on ten faces, ionisation energies were on average 0.4 eV off in HSE06 and 0.8 in r²SCAN, and up to 1.1 and 1.7 too low (MgO), and seven faces' affinities 0.3 and 0.4 eV off on average, and up to 0.9 and 1.2; the surface energy is untested."}, "notes": ["The band edges are the crystal's own, and leave out the face's states in the gap.", "The cut isn't flat, but goes round some atoms.", "The cut breaks 20.2 Ca–O (2.22 to 2.59 Å) bonds per nm², for the two new faces together.", "The slab is bare and stoichiometric. A learned potential (PET-OMat) chose its cut and starting positions, from which r²SCAN relaxed it, with its middle held. A reconstruction may have been missed.", "The remaining notes are on the crystal's structure and ground state.", "The gap in r²SCAN is typically 20 to 30% too narrow, by our tests."], "caution": "Some of these results are doubtful; see the notes after them.", "values": {"surface_energy_J_per_m2": 1.19, "ionisation_energy_eV": 6.22, "electron_affinity_eV": 0.39, "ionisation_energy_hse06_eV": 6.99, "electron_affinity_hse06_eV": 0.18, "gap_at_face_eV": 4.68, "filled_surface_states_above_valence_top_eV": 0.15, "empty_surface_states_below_conduction_bottom_eV": 1.0, "tensile_surface_stress_averaged_over_directions_N_per_m": 1.3, "outer_atoms_move_out_from_slab_middle_A": {"O": -0.19}}, "structure": {"cell": {"a": 9.345, "b": 5.294, "c": 13.258, "beta": 92.33}, "sites": [["Ca", "4e", 0.0738, 0.2286, 0.4204], ["Ca", "4e", 0.2195, 0.6766, 0.2577], ["Ca", "4e", 0.424, 0.2391, 0.0979], ["Mg", "4e", 0.2539, 0.7416, 0.5048], ["Si", "4e", 0.0938, 0.2263, 0.1418], ["Si", "4e", 0.3973, 0.2281, 0.3679], ["O", "4e", 0.0588, 0.7025, 0.4235], ["O", "4e", 0.067, 0.1902, 0.7559], ["O", "4e", 0.1747, 0.0415, 0.5842], ["O", "4e", 0.1866, 0.5286, 0.6278], ["O", "4e", 0.3022, 0.086, 0.938], ["O", "4e", 0.3232, 0.5519, 0.8747], ["O", "4e", 0.402, 0.1373, 0.7592], ["O", "4e", 0.447, 0.7121, 0.0725]], "relaxed_in": "r²SCAN", "starting_structure": "a measured one from the Crystallography Open Database", "slab": {"atoms": 112, "thickness_A": 26.5, "surface_cell": {"a": 5.29, "b": 9.34, "gamma": 90.0}}}, "ground_state": {"method": "r²SCAN", "program": "dft", "energy_above_hull_meV_per_atom": 17, "magnetic_order": "none"}, "notes_on_the_results": {"notes": ["The lowest of the face's empty states lies only 1.40 eV under the vacuum level, and so may reach well outside the face."]}, "run_times": {"this_property": ["The learned potential PET-OMat, first guess at the structure, which DFT may not use (56 atoms): 19 s on 4 vCPUs (AMD EPYC).", "The learned potential PET-OMat, screening and relaxations of candidate slabs, 4 runs: from 5.1 min (at most 128 atoms, 1 face) to 21 min (at most 200 atoms, 6 faces) on 16 vCPUs (AMD EPYC), summing to 44 min.", "r²SCAN relaxation in a fixed cell, 6 runs (cell with vacuum): from 44 s (56 atoms, 8 k-points, 9 steps) to 2.6 min (168 atoms, 8 k-points, 8 steps) on 16 vCPUs (AMD EPYC), summing to 8.8 min.", "r²SCAN single point, 12 runs: from 11 s (56 atoms, 32 k-points) to 1.7 min (168 atoms, 8 k-points, cell with vacuum) on 16 vCPUs (AMD EPYC), summing to 8.5 min.", "r²SCAN single point with band energies, 4 runs: from 11 s (56 atoms, 18 k-points, bands at 1 k-point) to 4.4 min (168 atoms, 8 k-points, bands at 22 k-points, cell with vacuum) on 16 vCPUs (AMD EPYC), summing to 11 min.", "r²SCAN single point with band energies (56 atoms, 8 k-points, bands at 1 k-point): 22 s on 4 vCPUs (AMD EPYC).", "HSE06 single point with band energies (56 atoms, 8 k-points, bands at 1 k-point): 26 s on 32 vCPUs (AMD EPYC).", "HSE06 single point, 3 runs (cell with vacuum): from 81 s (56 atoms, 6 k-points) to 2.4 min (112 atoms, 3 k-points) on 16 vCPUs (AMD EPYC), summing to 5.7 min.", "Together these used 21 vCPU-hours.", "These runs were for 3 cuts of its faces together."]}}